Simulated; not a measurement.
{"formula": "Ca3GeO", "space_group": "Pnma", "property": "Seebeck coefficient against doping and temperature", "of": {"carriers": "electrons"}, "method": {"name": "Boltzmann equation at a constant relaxation time, on HSE06's bands with spin–orbit coupling, as our own script fitted them to its levels and r²SCAN's", "program": "The DFT code and BoltzTraP2 26.3.1", "known_error": "In our tests on 16 doped crystals with gaps under 1 eV in r²SCAN, it missed 66 measured coefficients by 20 μV/K in the median, and nine in ten by under 70. Our checks add no k-points between the lines that a note describes, so a value can occasionally be off by several times what they show, above all where many bands cross near an edge, as in a supercell."}, "notes": ["Each mass is that of one parabolic band with as many electrons and the same conductivity or Seebeck coefficient. Those are of the electrons alone, and count the undoped crystal's own among them.", "The values without an axis are for grains of all orientations side by side.", "While one sign of carrier conducts, the coefficient depends on how the relaxation time changes with energy, and not on its length. The second set of values has scattering in proportion to the density of states, which in doped crystals missed measurements by more, nearly always falling short, and sometimes had the wrong sign.", "The highest power factor is sought among the dopings of 10¹⁷ to 10²¹ per cm³ that give the coefficient the carriers' own sign, and leave the Fermi level within 0.5 eV of the gap.", "Doping only moves the Fermi level in the static crystal's bands, which is crude at 10²¹ per cm³. Phonon drag and polarons are left out, and whether the crystal can be so doped or so heated isn't calculated."], "caution": "Some of these results are doubtful; see the notes after them.", "values": {"net_doping_per_cm3": [1e+18, 1e+19, 1e+20, 1e+21], "seebeck_coefficient_microvolt_per_K": {"300 K": [-369, -184, -61, null], "600 K": [-468, -276, -116, null], "900 K": [-298, -334, -163, null]}, "seebeck_coefficient_with_scattering_by_density_of_states_microvolt_per_K": {"300 K": [-308, null, -23, null], "600 K": [-400, -209, -57, null], "900 K": [-252, -260, -92, null]}, "seebeck_coefficient_by_axis_microvolt_per_K": {"a": {"300 K": [-373, -186, -62, null], "600 K": [-470, -278, -117, null], "900 K": [-302, -335, -164, null]}, "b": {"300 K": [null, null, -60, null], "600 K": [null, null, -114, null], "900 K": [null, -330, -160, null]}, "c": {"300 K": [-373, -186, -62, null], "600 K": [-471, -279, -117, null], "900 K": [-298, -336, -164, null]}}, "conductivity_over_relaxation_time_1e18_per_ohm_m_s": {"300 K": [null, null, 10, null], "600 K": [0.12, 1.1, 9.4, null], "900 K": [0.15, 0.98, 8.5, null]}, "conductivity_over_relaxation_time_by_axis_1e18_per_ohm_m_s": {"a": {"300 K": [0.14, 1.4, 10, null], "600 K": [0.12, 1.1, 9.5, null], "900 K": [0.15, 0.99, 8.6, null]}, "b": {"300 K": [null, null, 10, null], "600 K": [null, null, 9.3, null], "900 K": [null, 0.99, 8.4, null]}, "c": {"300 K": [0.14, 1.3, 10, null], "600 K": [0.12, 1.1, 9.3, null], "900 K": [0.15, 0.97, 8.4, null]}}, "undoped_seebeck_coefficient_microvolt_per_K": {"300 K": null, "600 K": null, "900 K": 23}, "undoped_seebeck_coefficient_with_scattering_by_density_of_states_microvolt_per_K": {"300 K": null, "600 K": null, "900 K": null}, "undoped_seebeck_coefficient_by_axis_microvolt_per_K": {"a": {"300 K": null, "600 K": null, "900 K": 17}, "b": {"300 K": null, "600 K": null, "900 K": null}, "c": {"300 K": null, "600 K": null, "900 K": 24}}, "undoped_conductivity_over_relaxation_time_1e18_per_ohm_m_s": {"300 K": null, "600 K": 0.0076, "900 K": 0.12}, "undoped_conductivity_over_relaxation_time_by_axis_1e18_per_ohm_m_s": {"a": {"300 K": 4.4e-06, "600 K": 0.0075, "900 K": 0.12}, "b": {"300 K": null, "600 K": null, "900 K": 0.12}, "c": {"300 K": 4.4e-06, "600 K": 0.0074, "900 K": 0.12}}, "undoped_carriers_of_each_sign_per_cm3": {"300 K": 16000000000000.0, "600 K": 3.2e+16, "900 K": 5.9e+17}, "fermi_level_above_the_conduction_band_bottom_eV": {"300 K": [-0.04, 0.03, 0.17, null], "600 K": [-0.15, -0.03, 0.15, null], "900 K": [-0.27, -0.1, 0.11, null]}, "conductivity_mass_in_electron_masses": {"300 K": [null, null, 0.28, null], "600 K": [0.24, 0.25, 0.3, null], "900 K": [0.28, 0.29, 0.33, null]}, "seebeck_mass_in_electron_masses": {"300 K": [0.38, 0.39, 0.45, null], "600 K": [0.42, 0.42, 0.47, null], "900 K": [0.46, 0.46, 0.5, null]}, "highest_power_factor_over_relaxation_time_1e10_W_per_m_K2_s": {"300 K": null, "600 K": 13, "900 K": 23}, "doping_at_that_power_factor_per_cm3": {"300 K": null, "600 K": 7e+19, "900 K": 2e+20}, "seebeck_coefficient_at_that_power_factor_microvolt_per_K": {"300 K": null, "600 K": -140, "900 K": -135}, "gap_of_these_bands_eV": 0.65}, "structure": {"cell": {"a": 6.649, "b": 9.413, "c": 6.669}, "sites": [["Ca", "4c", 0.002, 0.25, 0.0383], ["Ca", "8d", 0.2351, 0.0195, 0.7351], ["Ge", "4c", 0.4933, 0.25, 0.9989], ["O", "4a", 0, 0, 0]], "relaxed_in": "r²SCAN", "starting_structure": "a calculated one from the Alexandria database"}, "ground_state": {"method": "r²SCAN", "program": "dft", "energy_above_hull_meV_per_atom": 0, "magnetic_order": "none"}, "notes_on_the_results": {"notes": ["The bands are r²SCAN's, corrected by a fit to HSE06's own levels at 35 k-points. Near the edges the fit misses a point that is left out of it by about 3 meV, on average.", "The bands have a gap of 0.65 eV, against a gap of 0.38 eV in r²SCAN with spin–orbit coupling. HSE06 was made self-consistent on a thin k-mesh, which can widen a narrow gap by about 0.05 eV.", "Within 0.3 eV of their bottom, the conduction bands have minima at Γ (one valley, shared by 2 bands).", "The sums count the calculated bands' states within 1.2 eV of the band edges, with BoltzTraP2's limit on the Fermi function's argument (fd._FD_XMAX) set to 60. For the second set, our script finds the mean squared velocity at each energy in bins of 0.005 meV, on up to eight randomly shifted k-meshes.", "BoltzTraP2 interpolated the bands from 659 k-points that symmetry leaves distinct, and misses further points near the edges by about 2 meV. The crystal's lattice planes lie up to 9.4 Å apart, so each k-point near a band edge was put on a line of 12 across the zone, at right angles to those planes. As a check, the sums were repeated with lines of half as many, and with a Fourier series that is smoother from one line to the next, each time with other random shifts. That changes the given tables of Seebeck coefficients and conductivities by 5% or less, with a coefficient's size taken as at least 86 μV/K and at most 500. Any that it changes by over 5%, or doesn't give, is null, as is an axis's coefficient wherever its conductivity is. So is any mass or power factor that rests on one, or itself changes by over 10%, or whose best doping isn't settled.", "The undoped crystal's own electrons and holes change the coefficient by 10 μV/K or more up to 10¹⁸ per cm³ at 900 K, and the second set's often at heavier doping and lower temperature too. Those values hang on the gap, and on giving electrons and holes the same relaxation time.", "The undoped values hang on the gap, and the coefficient above all on the assumption that electrons and holes have the same relaxation time. At 300 and 600 K they hold only for a perfect crystal, since a real one's defects can outnumber so few carriers.", "A Seebeck coefficient is also null where the Fermi level would lie over 0.5 eV beyond the gap, which wasn't calculated.", "The remaining notes are on the crystal's structure and ground state.", "In r²SCAN, a gap as narrow as this crystal's is often half the real one, or less."]}, "run_times": {"this_property": ["r²SCAN+SOC single point with band energies, 6 runs (20 atoms, 54 k-points): from 26 s (bands at 5 k-points) to 94 s (bands at 72 k-points) on 16 vCPUs (AMD EPYC), summing to 5.5 min.", "Gaussian-process model of a hybrid's correction to the bands, 3 runs: 1 to 2 s each on 4 vCPUs (AMD EPYC), summing to 4 s.", "HSE06+SOC single point with band energies, 3 runs (20 atoms, 8 k-points, light settings): from 1.8 min to 2.1 min (both of those: bands at 9 k-points) on 32 vCPUs (AMD EPYC), summing to 5.8 min.", "r²SCAN+SOC single point with band energies, 7 runs (20 atoms, 54 k-points): from 76 s to 3.5 min (both of those: bands at 67 k-points) on 16 vCPUs (Intel Xeon), summing to 20 min.", "BoltzTraP2, band interpolation and Boltzmann transport, 3 runs (20 atoms, 12 bands): from 13 s to 19 s (both of those: 659 irreducible k-points) on 4 vCPUs (AMD EPYC), summing to 50 s.", "BoltzTraP2, band interpolation and search for valleys (20 atoms, 12 bands, 199 irreducible k-points): 6 s on 4 vCPUs (AMD EPYC).", "Together these used 9.9 vCPU-hours."]}}